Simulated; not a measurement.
{"formula": "Li2SrGeS4", "space_group": "I-42m", "property": "effective masses", "method": {"name": "r²SCAN without spin–orbit coupling or phonons, as the bare bands' conductivity masses, averaged over each edge's carriers at 300 K", "program": "The DFT code and BoltzTraP2 26.3.1", "known_error": "In our tests against HSE06 with spin–orbit coupling, r²SCAN's mean masses were 8% off for the electrons of 12 semiconductors and 13% off for the holes of nine, which were mostly too light."}, "notes": ["A carrier's mass is the harmonic mean over directions.", "The distance to the next band is the least at one k-point, among the states within 0.1 eV of the edge.", "Coordinates of k are in the reciprocal axes of the conventional cell.", "The remaining notes are on the crystal's structure and ground state.", "The gap in r²SCAN is typically 20 to 30% too narrow, by our tests."], "structure": {"cell": {"a": 6.561, "c": 7.823}, "sites": [["Li", "4d", 0, 0.5, 0.25], ["Sr", "2a", 0, 0, 0], ["Ge", "2b", 0, 0, 0.5], ["S", "8i", 0.1958, 0.1958, 0.3379]], "relaxed_in": "r²SCAN", "starting_structure": "a measured one from the Crystallography Open Database"}, "values": {"electron_mass_mₑ": 0.46, "electron_masses_by_direction_mₑ": {"in the ab plane": 0.49, "along c": 0.41}, "electron_density_of_states_mass_mₑ": 0.45, "effective_density_of_conduction_states_at_300_K_per_cm3": 7.7e+18, "conduction_bottom_at": "zone-boundary point k = (0, 0, 1)", "distance_to_the_next_conduction_band_eV": 2.08, "hole_mass_mₑ": 0.93, "hole_masses_by_direction_mₑ": {"in the ab plane": 0.79, "along c": 1.4}, "hole_density_of_states_mass_mₑ": 0.91, "effective_density_of_valence_states_at_300_K_per_cm3": 2.2e+19, "valence_top_at": "zone-boundary point k = (0, 0, 1)", "distance_to_the_next_valence_band_eV": 0.36}, "ground_state": {"method": "r²SCAN", "program": "dft", "energy_above_hull_meV_per_atom": 0, "magnetic_order": "none"}, "run_times": {"this_property": ["r²SCAN single point with band energies, 4 runs (8 atoms, 75 k-points): from 5 s (bands at 16 k-points) to 11 s (bands at 84 k-points) on 4 vCPUs, summing to 34 s.", "r²SCAN single point with band energies, 2 runs (8 atoms, 75 k-points, bands at 320 k-points): 8 to 12 s each on 16 vCPUs.", "BoltzTraP2, band interpolation and Boltzmann transport (8 atoms, 4 bands, 171 irreducible k-points): 10 s on 4 vCPUs (Intel Xeon).", "Together these used 8.3 vCPU-minutes."]}}